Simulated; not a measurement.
{"material": "Pb(111) on MoSi₂(101) (molybdenum disilicide structure)", "family": "metal films on silicides and a germanide", "design": {"metal": "Pb(111)", "substrate": "MoSi2(101)"}, "interface": "Pb(111) on MoSi₂(101) (molybdenum disilicide structure)", "metal_structure": "fcc", "model": "A clean film on a clean face, at 0 K. It is strained to a common cell with at least six of its atoms to a layer, and never to a smaller one or a multiple of that, even where the two lattices match, so it usually meets the face at many different sites. The work of adhesion is the work to part them, or twice the metal's surface energy if that is less. The contact angle follows from it by the Young–Dupré equation.", "method": "r²SCAN+rVV10 with PAW at 450 eV, in the DFT code. The learned potential PET-MAD searched for the face's reconstruction and the film's placing, and DFT relaxed the lowest that it found, with the ceramic's lower half held and the film's outer layers rigid. There is no dipole correction. Each material's crystal and surface energy, and an insulator's band edges, were calculated once beforehand, and aren't among this design's timed runs.", "check_against_measurements": {"summary": "No measurement of wetting was found for these crystals, so the values are unchecked. On insulating oxides and halides, the same method's changes were 0.73 J/m² off, against 0.84 for predicting none.", "properties": {}}, "work_of_adhesion_J_per_m2": 0.93, "work_to_part_J_per_m2": 1.42, "work_to_part_before_sides_relax_J_per_m2": 1.64, "work_to_part_by_PET_MAD_J_per_m2": 1.2, "given_back_as_sides_relax_J_per_m2": {"film": 0.2, "ceramic": 0.01}, "contact_angle_degrees": 0, "metal_surface_energy_J_per_m2": 0.47, "ceramic_surface_energy_mean_of_both_faces_J_per_m2": 2.61, "first_layer_above_highest_ceramic_atom_angstrom": 2.33, "first_layer_to_nearest_ceramic_atom": {"Pb–Si": {"least_angstrom": 2.8, "mean_angstrom": 2.92, "film_atoms": 9, "film_atoms_near_the_least": 9, "near_means_within_angstrom": 0.35}, "Pb–Mo": {"least_angstrom": 3.03, "mean_angstrom": 3.43, "film_atoms": 9, "film_atoms_near_the_least": 4, "near_means_within_angstrom": 0.35}}, "in_the_top_angstrom_of_a_cell_of_the_bare_face": "1 Si and 1 Mo", "area_angstrom2": 94.4, "film_principal_strains": [0.0155, -0.0277], "angle_as_laid_between_film_shortest_in_plane_bond_and_face_shortest_repeat_degrees": 7.9, "k_mesh": [3, 3, 1], "crystals": ["MoSi₂ is indexed in I4/mmm, with a = 3.197 Å, c = 7.811 Å, as DFT relaxed it. It started from the Crystallography Open Database's entry 1010282, which PET-MAD relaxed first."], "structure_relaxed_by_PET_MAD": {"cell_angstrom": [[-6.777, -5.979, 0.0], [5.628, -8.968, 0.0], [0.0, 0.0, 29.815]], "elements": ["Si", "Si", "Si", "Si", "Si", "Si", "Si", "Mo", "Mo", "Mo", "Mo", "Mo", "Mo", "Mo", "Si", "Si", "Si", "Si", "Si", "Si", "Si", "Si", "Si", "Si", "Si", "Si", "Si", "Si", "Mo", "Mo", "Mo", "Mo", "Mo", "Mo", "Mo", "Si", "Si", "Si", "Si", "Si", "Si", "Si", "Si", "Si", "Si", "Si", "Si", "Si", "Si", "Mo", "Mo", "Mo", "Mo", "Mo", "Mo", "Mo", "Si", "Si", "Si", "Si", "Si", "Si", "Si", "Pb", "Pb", "Pb", "Pb", "Pb", "Pb", "Pb", "Pb", "Pb", "Pb", "Pb", "Pb", "Pb", "Pb", "Pb", "Pb", "Pb", "Pb", "Pb", "Pb", "Pb", "Pb", "Pb", "Pb", "Pb", "Pb", "Pb", "Pb", "Pb", "Pb", "Pb", "Pb", "Pb", "Pb", "Pb", "Pb"], "positions_angstrom": [[-3.308, -10.71, 5.5], [-2.176, -7.721, 5.5], [0.088, -1.742, 5.5], [-1.044, -4.731, 5.5], [0.072, -13.7, 5.5], [1.204, -10.71, 5.5], [2.337, -7.721, 5.5], [-1.09, -9.842, 6.389], [0.042, -6.853, 6.389], [-4.47, -6.853, 6.389], [1.174, -3.863, 6.389], [-3.338, -3.863, 6.389], [3.422, -9.842, 6.389], [-2.222, -12.832, 6.389], [-0.011, -11.96, 7.295], [1.122, -8.97, 7.295], [-3.391, -8.97, 7.295], [2.254, -5.981, 7.295], [-2.259, -5.981, 7.295], [-1.127, -2.992, 7.295], [-6.771, -5.981, 7.295], [-2.259, -11.108, 8.276], [-1.127, -8.119, 8.276], [1.138, -2.14, 8.276], [0.005, -5.129, 8.276], [-4.507, -5.129, 8.276], [2.253, -11.108, 8.276], [3.386, -8.119, 8.276], [0.0, -10.255, 9.281], [1.132, -7.266, 9.281], [-3.38, -7.266, 9.281], [2.265, -4.276, 9.281], [-2.248, -4.276, 9.281], [-1.116, -1.287, 9.281], [-1.132, -13.244, 9.281], [-2.268, -9.399, 10.307], [-1.137, -6.412, 10.286], [-5.652, -6.409, 10.272], [-0.006, -3.422, 10.274], [1.11, -12.379, 10.282], [2.244, -9.388, 10.299], [3.38, -6.399, 10.312], [-1.113, -11.532, 11.272], [0.025, -8.536, 11.268], [-4.506, -8.562, 11.256], [1.153, -5.558, 11.266], [-3.384, -5.574, 11.244], [-2.247, -2.577, 11.248], [4.522, -8.552, 11.256], [-3.389, -10.673, 12.236], [-2.277, -7.689, 12.208], [-0.016, -1.723, 12.167], [-1.153, -4.711, 12.174], [-0.019, -13.678, 12.171], [1.126, -10.675, 12.196], [2.262, -7.681, 12.221], [-1.136, -9.779, 13.087], [-0.05, -6.791, 13.087], [-4.614, -6.833, 13.063], [1.035, -3.824, 13.08], [-3.46, -3.845, 13.06], [3.338, -9.816, 13.086], [-2.274, -12.804, 13.093], [-1.916, -10.982, 15.572], [-6.898, -13.973, 15.658], [-5.118, -10.823, 15.621], [-0.026, -13.851, 15.195], [-5.126, -16.947, 15.334], [-3.564, -13.961, 15.482], [2.182, -16.768, 15.435], [-2.994, -19.818, 15.204], [-1.546, -16.81, 15.186], [-3.581, -12.154, 18.61], [-1.942, -9.134, 18.584], [-7.085, -12.106, 18.525], [-1.692, -15.149, 18.431], [-0.068, -12.165, 18.498], [-5.208, -15.161, 18.567], [0.192, -18.073, 18.499], [1.815, -15.096, 18.418], [-3.318, -18.124, 18.401], [-5.454, -13.087, 21.454], [-3.82, -10.097, 21.454], [-2.186, -7.108, 21.454], [-3.578, -16.076, 21.454], [-1.944, -13.087, 21.454], [-0.31, -10.097, 21.454], [-1.702, -19.066, 21.454], [-0.068, -16.076, 21.454], [1.566, -13.087, 21.454], [-2.025, -11.094, 24.315], [-7.168, -14.083, 24.315], [-5.535, -11.094, 24.315], [-0.149, -14.083, 24.315], [-5.292, -17.073, 24.315], [-3.658, -14.083, 24.315], [1.728, -17.073, 24.315], [-3.416, -20.062, 24.315], [-1.782, -17.073, 24.315]]}, "structure_relaxed_by_DFT": {"cell_angstrom": [[-6.777, -5.979, 0.0], [5.628, -8.968, 0.0], [0.0, 0.0, 29.815]], "elements": ["Si", "Si", "Si", "Si", "Si", "Si", "Si", "Mo", "Mo", "Mo", "Mo", "Mo", "Mo", "Mo", "Si", "Si", "Si", "Si", "Si", "Si", "Si", "Si", "Si", "Si", "Si", "Si", "Si", "Si", "Mo", "Mo", "Mo", "Mo", "Mo", "Mo", "Mo", "Si", "Si", "Si", "Si", "Si", "Si", "Si", "Si", "Si", "Si", "Si", "Si", "Si", "Si", "Mo", "Mo", "Mo", "Mo", "Mo", "Mo", "Mo", "Si", "Si", "Si", "Si", "Si", "Si", "Si", "Pb", "Pb", "Pb", "Pb", "Pb", "Pb", "Pb", "Pb", "Pb", "Pb", "Pb", "Pb", "Pb", "Pb", "Pb", "Pb", "Pb", "Pb", "Pb", "Pb", "Pb", "Pb", "Pb", "Pb", "Pb", "Pb", "Pb", "Pb", "Pb", "Pb", "Pb", "Pb", "Pb", "Pb", "Pb", "Pb"], "positions_angstrom": [[-3.308, -10.71, 5.5], [-2.176, -7.721, 5.5], [0.088, -1.742, 5.5], [-1.044, -4.731, 5.5], [0.072, -13.7, 5.5], [1.204, -10.71, 5.5], [2.337, -7.721, 5.5], [-1.09, -9.842, 6.389], [0.042, -6.853, 6.389], [-4.47, -6.853, 6.389], [1.174, -3.863, 6.389], [-3.338, -3.863, 6.389], [3.422, -9.842, 6.389], [-2.222, -12.832, 6.389], [-0.011, -11.96, 7.295], [1.122, -8.97, 7.295], [-3.391, -8.97, 7.295], [2.254, -5.981, 7.295], [-2.259, -5.981, 7.295], [-1.127, -2.992, 7.295], [-6.771, -5.981, 7.295], [-2.259, -11.108, 8.276], [-1.127, -8.119, 8.276], [1.138, -2.14, 8.276], [0.005, -5.129, 8.276], [-4.507, -5.129, 8.276], [2.253, -11.108, 8.276], [3.386, -8.119, 8.276], [0.0, -10.255, 9.281], [1.132, -7.266, 9.281], [-3.38, -7.266, 9.281], [2.265, -4.276, 9.281], [-2.248, -4.276, 9.281], [-1.116, -1.287, 9.281], [-1.132, -13.244, 9.281], [-2.264, -9.399, 10.296], [-1.133, -6.412, 10.282], [-5.646, -6.412, 10.269], [-0.002, -3.423, 10.273], [1.117, -12.385, 10.274], [2.251, -9.392, 10.287], [3.383, -6.402, 10.299], [-1.123, -11.526, 11.26], [0.016, -8.533, 11.261], [-4.515, -8.557, 11.259], [1.141, -5.553, 11.264], [-3.39, -5.571, 11.248], [-2.255, -2.576, 11.246], [4.513, -8.544, 11.249], [-3.406, -10.67, 12.217], [-2.29, -7.689, 12.194], [-0.03, -1.713, 12.163], [-1.169, -4.706, 12.169], [-0.034, -13.667, 12.161], [1.109, -10.668, 12.176], [2.244, -7.673, 12.203], [-1.152, -9.775, 13.082], [-0.071, -6.792, 13.079], [-4.625, -6.826, 13.06], [1.016, -3.822, 13.073], [-3.476, -3.839, 13.055], [3.319, -9.806, 13.069], [-2.289, -12.79, 13.083], [-1.919, -10.906, 15.611], [-6.914, -13.856, 15.709], [-5.086, -10.685, 15.64], [-0.06, -13.76, 15.185], [-5.208, -16.834, 15.278], [-3.613, -13.878, 15.453], [2.203, -16.668, 15.445], [-2.977, -19.711, 15.225], [-1.565, -16.703, 15.192], [-3.578, -12.145, 18.616], [-1.937, -9.108, 18.613], [-7.077, -12.063, 18.573], [-1.732, -15.168, 18.421], [-0.09, -12.199, 18.524], [-5.222, -15.18, 18.598], [0.167, -18.037, 18.535], [1.792, -15.088, 18.438], [-3.358, -18.126, 18.329], [-5.439, -13.096, 21.401], [-3.806, -10.107, 21.401], [-2.172, -7.117, 21.401], [-3.563, -16.086, 21.401], [-1.93, -13.096, 21.401], [-0.296, -10.107, 21.401], [-1.687, -19.075, 21.401], [-0.053, -16.086, 21.401], [1.58, -13.096, 21.401], [-2.01, -11.103, 24.261], [-7.154, -14.093, 24.261], [-5.52, -11.103, 24.261], [-0.134, -14.093, 24.261], [-5.278, -17.082, 24.261], [-3.644, -14.093, 24.261], [1.742, -17.082, 24.261], [-3.402, -20.072, 24.261], [-1.768, -17.082, 24.261]]}, "work_of_adhesion_is_capped": "The calculated work to part is larger than the metal's own work of cohesion, so the work of adhesion is the latter. The work to part is the interface's, and a margin of under about 0.1 J/m² doesn't settle which would break first.", "run_times": ["search of a film's placings with PET-MAD (99 atoms): 59 s on 16 vCPUs (AMD EPYC).", "r²SCAN+rVV10 relaxation of a slab, 5 runs (36 to 99 atoms): 48 to 202 s each on 16 vCPUs (AMD EPYC, Intel Xeon)."]}